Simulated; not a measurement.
{"formula": "Lu", "space_group": "P6_3/mmc", "property": "the elastic constants, and the bulk, shear and Young's moduli", "method": {"name": "small strains, starting from the crystal as relaxed in MS2", "program": "VASP 6.6.1", "run_in": "MS2", "as_run": ["VASP strained the relaxed crystal, in MS2."], "in_general": "The cell is strained slightly along each independent direction, its atoms are relaxed, and the elastic constants are read from the stresses, in the ground state's own method and magnetic order. The moduli are Hill's means for a dense polycrystal at 0 K. They say how a perfect crystal gives at first, and nothing of when it yields or breaks. Our DFT code, VASP or ABINIT gives the forces and stresses, and our own scripts fit the constants to them. Outside our DFT code they also relax the atoms, and they correct VASP's stress for its cutoff."}, "notes": ["VASP strained the relaxed crystal, in MS2."], "structure": {"cell": {"a": 3.468, "c": 5.382}, "sites": [["Lu", "2c", "1/3", "2/3", 0.25]], "relaxed_in": "MS2", "starting_structure": "a measured one from the Crystallography Open Database"}, "values": {"bulk_modulus_in_GPa": 52, "shear_modulus_in_GPa": 35, "Young's_modulus_in_GPa": 85}, "notes_on_the_results": {"notes": ["Elastic constants in GPa (atoms relaxed under strains of about 2%, x along a and y in the plane of a and b): C₁₁ = 101, C₁₂ = 33.0, C₁₃ = 24.7, C₃₃ = 103, C₄₄ = 33.5.", "A polycrystal, by Hill's mean: bulk modulus 52.1 GPa, shear modulus 34.9 GPa, Young's modulus 85.5 GPa, Poisson's ratio 0.23."]}, "run_times": {"this_calculation": ["The learned potential PET-OMat, finite-difference Hessian to precondition DFT's relaxation, 4 runs (2 atoms): 1 to 11 s each on 4 vCPUs (Intel Xeon), summing to 24 s.", "VASP, MS2 relaxation in a fixed cell for the elastic constants, 2 runs (2 atoms, 8,640 k-points, 1 step): 4.0 to 4.4 min each on 16 vCPUs (AMD EPYC).", "VASP, MS2 relaxation in a fixed cell for the elastic constants, 2 runs (2 atoms, 8,640 k-points): 17 min (3 steps) and 24 min (2 steps) on 32 vCPUs.", "Together these used 25 vCPU-hours."]}}